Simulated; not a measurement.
{"formula": "Mn2B", "space_group": "Fddd", "property": "surface energy and work function", "of": {"face": "(1 1 1)", "termination": "Mn, with 2 Mn at 0.57 Å beneath it as cut"}, "method": {"name": "r²SCAN on a slab", "program": "dft", "known_error": "In our r²SCAN tests on four faces of Fe and Ni, work functions were 0.25 to 1.0 eV too low, and Fe's mean surface energy matched measurement; other magnets' are untested."}, "notes": ["Those differ slightly, which adds to the error of any difference between the runs, and can by itself fail a check.", "The slab was started in the crystal's magnetic order, and no other was tried at the face.", "The surface stress is rough: in our test on one face of a metal, it went from 0.8 to 1.9 N/m with the mesh and the thickness.", "The moments are sizes, for each element's outermost atoms, however deep those lie. Each is within a sphere whose radius is about 0.4 of its atom's shortest bond, so a change in that bond at the face changes the value by that alone.", "The cut breaks 60.5 Mn–Mn (2.39 to 2.73 Å), 25.5 Mn–B (2.17 to 2.19 Å) and 3.2 B–B (2.09 Å) bonds per nm², for the two new faces together.", "The slab is bare and stoichiometric. A learned potential (PET-OMat) chose its cut and starting positions, from which r²SCAN relaxed it. A reconstruction may have been missed, and no other thickness was tried.", "The remaining notes are on the crystal's structure and ground state.", "r²SCAN can give a metal moments that are too large, or that the real one lacks, and can choose the wrong order."], "structure": {"origin_choice": 2, "cell": {"a": 4.152, "b": 7.274, "c": 14.564}, "sites": [["Mn", "16f", 0.125, 0.2936, 0.125], ["Mn", "16g", 0.125, 0.125, 0.5436], ["B", "16g", 0.125, 0.125, 0.0003]], "relaxed_in": "r²SCAN", "starting_structure": "a calculated one from the Open Quantum Materials Database", "slab": {"atoms": 36, "thickness_A": 10.5, "surface_cell": {"a": 4.19, "b": 7.57, "gamma": 97.8}}}, "values": {"surface_energy_J_per_m2": 2.7, "work_function_eV": 4.11, "tensile_surface_stress_averaged_over_directions_N_per_m": 0.3, "outer_atoms_move_out_from_slab_middle_A": {"Mn": 0.07}, "moment_within_spheres_of_topmost_atoms_μB": {"Mn": 3.73}, "their_moment_within_spheres_in_the_crystal_μB": {"Mn": 0.0}}, "ground_state": {"method": "r²SCAN", "program": "dft", "energy_above_hull_meV_per_atom": 37, "magnetic_order": "antiferromagnetic"}, "run_times": {"this_property": ["The learned potential PET-OMat, first guess at the structure, which DFT may not use (12 atoms): 16 s on 4 vCPUs (AMD EPYC).", "The learned potential PET-OMat, screening and relaxations of candidate slabs, 5 runs: from 35 s (at most 127 atoms, 1 face) to 2.4 min (at most 96 atoms, 13 faces) on 16 vCPUs, summing to 5.5 min.", "r²SCAN relaxation in a fixed cell, 2 runs (36 atoms, 45 k-points, spin-polarised, cell with vacuum): 1.9 min (6 steps) and 5.0 min (7 steps) on 16 vCPUs (AMD EPYC).", "r²SCAN single point, 5 runs (spin-polarised): from 81 s (12 atoms, 1,638 k-points) to 4.1 min (24 atoms, 182 k-points, cell with vacuum) on 16 vCPUs (AMD EPYC), summing to 10 min.", "r²SCAN relaxation in a fixed cell, with its SCF unconverged (24 atoms, 81 k-points, spin-polarised, cell with vacuum, 7 steps): 40 min on 16 vCPUs (AMD EPYC).", "r²SCAN relaxation in a fixed cell (24 atoms, 81 k-points, spin-polarised, cell with vacuum, 16 steps): 78 min on 32 vCPUs (AMD EPYC).", "r²SCAN single point (36 atoms, 104 k-points, spin-polarised, cell with vacuum): 17 min on 16 vCPUs (AMD EPYC).", "Together these used 63 vCPU-hours.", "These runs were for 3 cuts of its faces together."]}}